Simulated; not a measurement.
{"formula": "LiCa3OsO6", "space_group": "R-3c", "property": "the elastic constants, and the bulk, shear and Young's moduli, in a hybrid", "method": {"name": "small strains in a hybrid, starting from the crystal as relaxed in r²SCAN0", "program": "dft", "run_in": "r²SCAN0", "as_run": ["The DFT code strained the relaxed crystal in r²SCAN0. Its stresses aren't corrected for its coarse k-mesh, since we make no such correction for a magnetic insulator."], "in_general": "The crystal is strained slightly along each independent direction, in the hybrid that relaxed it and its own magnetic order. Each cell's atoms are relaxed on a coarse k-mesh, and r²SCAN's change of stress on a fine one corrects for that, except in a magnetic or correlated insulator, or where a strain nearly closes r²SCAN's gap. The moduli are Hill's means at 0 K. The DFT code relaxes the crystal and each strained cell's atoms, and gives the stresses. Our own scripts combine them and fit the constants."}, "notes": ["The DFT code strained the relaxed crystal in r²SCAN0. Its stresses aren't corrected for its coarse k-mesh, since we make no such correction for a magnetic insulator."], "structure": {"cell": {"a": 9.219, "c": 10.687}, "sites": [["Li", "6a", 0, 0, 0.25], ["Ca", "18e", 0.3536, 0, 0.25], ["Os", "6b", 0, 0, 0], ["O", "36f", 0.0286, 0.1838, 0.3942]], "relaxed_in": "r²SCAN0", "starting_structure": "a measured one from the Crystallography Open Database"}, "values": {"bulk_modulus_in_GPa": 118, "shear_modulus_in_GPa": 66, "Young's_modulus_in_GPa": 167}, "notes_on_the_results": {"notes": ["Elastic constants in GPa (atoms relaxed under strains of about 1%, x along a and y in the plane of a and b): C₁₁ = 203, C₁₂ = 93.3, C₁₃ = 59.7, C₃₃ = 233, C₄₄ = 69.7, C₁₄ = 1.2.", "A polycrystal, by Hill's mean: bulk modulus 118 GPa, shear modulus 66.2 GPa, Young's modulus 167 GPa, Poisson's ratio 0.26."]}, "run_times": {"this_calculation": ["r²SCAN0 relaxation in a fixed cell for the elastic constants, 5 runs (22 atoms, 3×3×3 k-mesh, spin-polarised): from 60 s (3 steps) to 92 s (4 steps) on 16 vCPUs, summing to 6.0 min."]}}